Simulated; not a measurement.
{"formula": "Lu2ZrO5", "space_group": "Cmcm", "property": "effective masses", "method": {"name": "r²SCAN without spin–orbit coupling or phonons, as the bare bands' conductivity masses, averaged over each edge's carriers at 300 K", "program": "The DFT code and BoltzTraP2 26.3.1", "known_error": "In our tests against HSE06 with spin–orbit coupling, r²SCAN's mean masses were 8% off for the electrons of 12 semiconductors and 13% off for the holes of nine, which were mostly too light."}, "notes": ["A carrier's mass is the harmonic mean over directions.", "The distance to the next band is the least at one k-point, among the states within 0.1 eV of the edge.", "r²SCAN puts lutetium's filled 4f level too high, so it may form the valence top here or mix into it, where a real crystal's doesn't.", "Coordinates of k are in the reciprocal axes of the conventional cell.", "The remaining notes are on the crystal's structure and ground state.", "The gap in r²SCAN is typically 20 to 30% too narrow, by our tests."], "values": {"electron_mass_mₑ": 0.51, "electron_masses_by_direction_mₑ": {"along b": 0.47, "along c": 0.52, "along a": 0.54}, "electron_density_of_states_mass_mₑ": 0.5, "effective_density_of_conduction_states_at_300_K_per_cm3": 8.9e+18, "conduction_bottom_at": "Γ", "distance_to_the_next_conduction_band_eV": 0.35, "hole_mass_mₑ": 2.0, "hole_masses_by_direction_mₑ": {"along c": 1.4, "along b": 2.5, "along a": 2.6}, "hole_density_of_states_mass_mₑ": 3.0, "effective_density_of_valence_states_at_300_K_per_cm3": 1.3e+20, "valence_top_at": "near k = (0.32, 0, 0)", "distance_to_the_next_valence_band_eV": 0.2}, "structure": {"cell": {"a": 4.059, "b": 10.937, "c": 10.772}, "sites": [["Lu", "8f", 0, 0.1397, 0.0641], ["Zr", "4c", 0, 0.8201, 0.25], ["O", "4c", 0, 0.2556, 0.25], ["O", "8f", 0, 0.0481, 0.6182], ["O", "8f", 0, 0.2948, 0.5828]], "relaxed_in": "r²SCAN", "starting_structure": "a calculated one, made by putting other elements into a structure from the Materials Project or the Crystallography Open Database and relaxing it with the learned potential PET-OMat"}, "ground_state": {"method": "r²SCAN", "program": "dft", "energy_above_hull_meV_per_atom": 37, "magnetic_order": "none"}, "run_times": {"this_property": ["r²SCAN single point with band energies, 5 runs (16 atoms, 48 k-points): from 6 s (bands at 56 k-points) to 19 s (bands at 240 k-points) on 16 vCPUs (AMD EPYC), summing to 72 s.", "r²SCAN single point with band energies, 2 runs (16 atoms, 48 k-points): 8 s (bands at 1 k-point) and 11 s (bands at 19 k-points) on 4 vCPUs (AMD EPYC).", "BoltzTraP2, band interpolation and Boltzmann transport (16 atoms, 7 bands, 524 irreducible k-points): 28 s on 4 vCPUs (AMD EPYC).", "Together these used 22 vCPU-minutes."]}}